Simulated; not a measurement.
{"formula": "Ca2InGaS5", "space_group": "Cmc2_1", "property": "effective masses", "method": {"name": "r²SCAN without spin–orbit coupling or phonons, as the bare bands' conductivity masses, averaged over each edge's carriers at 300 K", "program": "The DFT code and BoltzTraP2 26.3.1", "known_error": "In our tests against HSE06 with spin–orbit coupling, r²SCAN's mean masses were 8% off for the electrons of 12 semiconductors and 13% off for the holes of nine, which were mostly too light."}, "notes": ["A carrier's mass is the harmonic mean over directions.", "The distance to the next band is the least at one k-point, among the states within 0.1 eV of the edge.", "Coordinates of k are in the reciprocal axes of the conventional cell.", "The remaining notes are on the crystal's structure and ground state.", "The gap in r²SCAN is typically 20 to 30% too narrow, by our tests."], "structure": {"cell": {"a": 3.775, "b": 17.378, "c": 11.868}, "sites": [["Ca", "4a", 0, 0.1084, 0], ["Ca", "4a", 0, 0.1234, 0.3584], ["In", "4a", 0, 0.2175, 0.6403], ["Ga", "4a", 0, 0.4418, 0.2315], ["S", "4a", 0, 0.0451, 0.6221], ["S", "4a", 0, 0.2829, 0.9905], ["S", "4a", 0, 0.3153, 0.2895], ["S", "4a", 0, 0.3603, 0.6723], ["S", "4a", 0, 0.5006, 0.3976]], "relaxed_in": "r²SCAN", "starting_structure": "a calculated one from the Alexandria database"}, "values": {"electron_mass_mₑ": 0.44, "electron_masses_by_direction_mₑ": {"along a": 0.21, "along c": 0.78, "along b": 1.4}, "electron_density_of_states_mass_mₑ": 0.59, "effective_density_of_conduction_states_at_300_K_per_cm3": 1.2e+19, "conduction_bottom_at": "zone-boundary point k = (0, 1, 0)", "distance_to_the_next_conduction_band_eV": 0.3, "hole_mass_mₑ": 1.9, "hole_masses_by_direction_mₑ": {"along c": 0.9, "along a": 3.3, "along b": 7.0}, "hole_density_of_states_mass_mₑ": 4.1, "effective_density_of_valence_states_at_300_K_per_cm3": 2.1e+20, "valence_top_at": "Γ", "distance_to_the_next_valence_band_eV": 0.02}, "ground_state": {"method": "r²SCAN", "program": "dft", "energy_above_hull_meV_per_atom": 37, "magnetic_order": "none"}, "run_times": {"this_property": ["r²SCAN single point with band energies, 6 runs (18 atoms, 24 k-points): from 22 s (bands at 34 k-points) to 84 s (bands at 320 k-points) on 16 vCPUs (AMD EPYC), summing to 4.8 min.", "BoltzTraP2, band interpolation and Boltzmann transport (18 atoms, 9 bands, 681 irreducible k-points): 14 s on 4 vCPUs (Intel Xeon).", "Together these used 77 vCPU-minutes."]}}